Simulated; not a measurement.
{"formula": "ScHfSb", "space_group": "P4/nmm", "property": "surface energy and work function", "of": {"face": "(1 0 0)", "termination": "ScHfSb, with ScHfSb at 2.10 Å beneath it as cut"}, "method": {"name": "r²SCAN on a slab", "program": "dft", "known_error": "In our r²SCAN tests, work functions were 0.2 eV too low on average and up to 0.7 (37 faces of 16 crystals), and five elements' mean surface energies within 21% of measurement; compounds' are untested."}, "notes": ["The surface stress is rough: in our test on one face of a metal, it went from 0.8 to 1.9 N/m with the mesh and the thickness.", "The cut breaks 12.3 Sc–Sb (3.01 Å), 6.1 Hf–Hf (2.97 Å), 6.1 Hf–Sb (3.02 Å) and 6.1 Sc–Hf (3.38 Å) bonds per nm², for the two new faces together.", "The slab is bare and stoichiometric. A learned potential (PET-OMat) chose its cut and starting positions, from which r²SCAN relaxed it. A reconstruction may have been missed, and no other thickness was tried.", "The values leave out spin–orbit coupling."], "values": {"surface_energy_J_per_m2": 1.44, "work_function_eV": 3.83, "tensile_surface_stress_averaged_over_directions_N_per_m": 2.2, "outer_atoms_move_out_from_slab_middle_A": {"Sc": -0.07, "Hf": 0.03, "Sb": 0.11}}, "structure": {"origin_choice": 2, "cell": {"a": 4.199, "c": 7.769}, "sites": [["Sc", "2c", 0.25, 0.25, 0.3412], ["Hf", "2a", 0.75, 0.25, 0], ["Sb", "2c", 0.25, 0.25, 0.7203]], "relaxed_in": "r²SCAN", "starting_structure": "a calculated one from the Alexandria database", "slab": {"atoms": 24, "thickness_A": 16.8, "surface_cell": {"a": 4.2, "b": 7.77, "gamma": 90.0}}}, "ground_state": {"method": "r²SCAN", "program": "dft", "energy_above_hull_meV_per_atom": 18, "magnetic_order": "none"}, "run_times": {"this_property": ["The learned potential PET-OMat, first guess at the structure, which DFT may not use (6 atoms): 12 s on 4 vCPUs (Intel Xeon).", "The learned potential PET-OMat, screening and relaxations of candidate slabs, 3 runs (at most 112 atoms): from 31 s (1 face) to 1.8 min (13 faces) on 16 vCPUs (AMD EPYC), summing to 2.9 min.", "r²SCAN relaxation in a fixed cell (12 atoms, 81 k-points, cell with vacuum, 5 steps): 51 s on 4 vCPUs (Intel Xeon Platinum 8488C).", "r²SCAN relaxation in a fixed cell, 2 runs (24 atoms, 45 k-points, cell with vacuum, 5 steps): 21 to 59 s each on 16 vCPUs.", "r²SCAN single point, 4 runs: from 22 s (12 atoms, 169 k-points, cell with vacuum) to 64 s (6 atoms, 1,638 k-points) on 4 vCPUs, summing to 3.0 min.", "r²SCAN single point, 2 runs (24 atoms, 91 k-points, cell with vacuum): 39 to 85 s each on 16 vCPUs (Intel Xeon).", "Together these used 1.9 vCPU-hours.", "These runs were for 3 cuts of its faces together."]}}